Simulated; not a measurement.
{"formula": "Sc5Pd4Al", "space_group": "P4/mmm", "property": "Bader charges", "method": {"name": "r²SCAN, with Bader's analysis of the density", "program": "our DFT code", "known_error": "In our tests on over 100 crystals, our DFT code's and VASP's mean charges of an element differed by 0.01 e in the median, and by about 0.3 e at most, in perchlorates, where our DFT code's match a calculation with all the electrons."}, "notes": ["Sites are numbered by element in the order of the structure's list, and are given only where an element's atoms differ by 0.05 e or more.", "A Bader charge is not an oxidation state: in a salt it's usually smaller, and in an alloy it also counts how the atoms share the space.", "Our own script averages the atoms' charges, and gives any maximum of the density on a bond between two like atoms of a non-metal or metalloid to those atoms.", "Electrons between the atoms, as in an electride, count as an atom's unless the density has a maximum there."], "values": {"mean_charges_e": {"Sc": 1.55, "Pd": -1.63, "Al": -1.21}, "charges_of_unlike_sites_e": {"Sc1": 1.6, "Sc2": 1.6, "Sc3": 1.47, "Pd1": -1.61, "Pd2": -1.66}, "mean_basin_volumes_Å3": {"Sc": 11.2, "Pd": 25.2, "Al": 25.3}}, "structure": {"cell": {"a": 3.303, "c": 16.677}, "sites": [["Sc", "1a", 0, 0, 0], ["Sc", "2g", 0, 0, 0.1974], ["Sc", "2g", 0, 0, 0.393], ["Pd", "2h", 0.5, 0.5, 0.0996], ["Pd", "2h", 0.5, 0.5, 0.2992], ["Al", "1d", 0.5, 0.5, 0.5]], "relaxed_in": "r²SCAN", "starting_structure": "a calculated one from the Alexandria database"}, "ground_state": {"method": "r²SCAN", "program": "our DFT code", "energy_above_hull_meV_per_atom": 11, "magnetic_order": "none"}, "run_times": {"this_property": ["Our DFT code, r²SCAN single point with Bader charges (10 atoms, 484 k-points): 24 s on 4 vCPUs (AMD EPYC)."]}}